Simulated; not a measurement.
{"formula": "CrRh2Pd", "space_group": "R-3m", "property": "magnetic ground state among collinear orders", "method": {"name": "r²SCAN", "program": "dft", "known_error": "On metals of V to Ni other than oxides and halides in our tests, it told rightly whether a magnet has a net moment or is an antiferromagnet in 82 of 96, made strong magnets' net moments 14% too large on average, and gave moments to 13 of 22 that have no magnetic order. Its competing phases and elements may have used any of our builds. Put on one zero, their energies agreed within 0.13 meV per atom in nine of ten, but about one magnetic run in fifty ended in another state."}, "notes": ["The moments are spins alone, and a site's is that within a sphere whose radius is about 0.4 of its atom's shortest bond.", "r²SCAN puts the magnetic metals Cr, Fe and Co too low in energy beside many of their compounds, so one that has been made can seem unstable, most of all where that element is among its competing phases.", "Plain r²SCAN's moments in the antiferromagnetic metals that we tested were about right where the measured ones are large, but 1 to 2 μB too high where those are about 2 μB or less. Plain r²SCAN also gives moments, small or large, to many metals that have no magnetic order."], "caution": "Some of these results are doubtful; see the notes after them.", "values": {"magnetic_order": "antiferromagnetic", "kind_of_order_is_decided_in_this_method": true, "net_moment_μB_per_formula_unit": 0.0, "site_moments_μB": {"Cr": [2.48, -2.48], "Rh": [0.09, -0.09]}, "list_of_orders": [{"order": "the ground state's order (spins opposed in 2/3 of the Cr–Cr pairs at 2.73 Å, 2/3 at 4.73 Å and 1/3 at 8.79 Å)", "energy_meV_per_magnetic_atom": -274}, {"order": "spins opposed in 2/3 of the Cr–Cr pairs at 2.73 Å, 2/3 at 4.73 Å and half at 8.79 Å", "energy_meV_per_magnetic_atom": -267}, {"order": "spins opposed in 2/3 of the Cr–Cr pairs at 2.73 Å, 2/3 at 4.73 Å and 2/3 at 8.79 Å", "energy_meV_per_magnetic_atom": -261}, {"order": "spins opposed in 2/3 of the Cr–Cr pairs at 2.73 Å, 1/3 at 4.73 Å and 2/3 at 8.79 Å", "energy_meV_per_magnetic_atom": -246}, {"order": "parallel spins", "energy_meV_per_magnetic_atom": 0}]}, "structure": {"cell": {"a": 2.708, "c": 26.237}, "sites": [["Cr", "3a", 0, 0, 0], ["Rh", "6c", 0, 0, 0.2556], ["Pd", "3b", 0, 0, 0.5]], "relaxed_in": "r²SCAN", "starting_structure": "a calculated one from the Alexandria database"}, "ground_state": {"method": "r²SCAN", "program": "dft", "energy_above_hull_meV_per_atom": 80}, "notes_on_the_results": {"notes": ["By their coarse meshes of k-points, the list's energies can be several meV off.", "Spins are opposed in 2/3 of the Cr–Cr pairs at 2.71 Å. The spins form alternating (101) layers, 2.3 Å apart.", "This is the lowest state found from nine collinear starts. The list's distances and energies, per Cr, are from rougher runs with fewer k-points, on the structure relaxed from parallel spins. With the two compared states relaxed and with the full k-points, this state lies 309 meV per Cr below parallel spins. The list leaves out further states, from −239 up.", "By our own fit to the orders' energies, the Cr–Cr pairs at 2.73 Å favour opposed spins, yet this order has 1/3 of them parallel. So a non-collinear order, which this search leaves out, may be lower.", "In its magnetic order, a distortion strains the crystal by up to 1.1% and shifts atoms by up to 0.02 Å, which is averaged out in the structure that is given."]}}